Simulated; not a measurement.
{"formula": "Na2CrO4·4H2O", "space_group": "P2_1/c", "property": "spin–orbit splittings at the band edges", "method": {"name": "r²SCAN with spin–orbit coupling", "program": "dft", "known_error": "In our tests on 11 semiconductors with no atom heavier than tellurium, r²SCAN's split-off energies were typically 5% under the measured ones (in Carrier and Wei, arXiv:cond-mat/0403409), while its gaps are usually too narrow, and its spin splittings have had only one test against measurement (Sakano et al., arXiv:1205.3005)."}, "notes": ["The bands, and so the gap, were made self-consistent with spin–orbit coupling, with no atom moved.", "The crystal has an inversion, which with time reversal keeps every level twofold, so no band's spins are split.", "Coordinates of k are in the reciprocal axes of the conventional cell.", "The remaining notes are on the crystal's structure and ground state.", "In a chromate or an alkali metal's vanadate, the gap in r²SCAN can be too wide, as four were by 15 to 23% in our tests."], "values": {"r²SCAN_gap_without_the_coupling_eV": 3.53, "r²SCAN_gap_with_the_coupling_eV": 3.53, "valence_top_at": "Γ", "conduction_bottom_at": "zone-boundary point k = (0.5, 0, 0)", "valence_spin_splitting_meV": 0, "valence_spin_splitting_coefficient_α_eV_Å": 0, "conduction_spin_splitting_meV": 0, "conduction_spin_splitting_coefficient_α_eV_Å": 0}, "structure": {"cell": {"a": 6.145, "b": 11.049, "c": 12.09, "beta": 104.83}, "sites": [["Na", "4e", 0.0218, 0.1777, 0.389], ["Na", "4e", 0.2509, 0.0731, 0.0028], ["Cr", "4e", 0.2367, 0.6017, 0.761], ["O", "4e", 0.1236, 0.5704, 0.6272], ["O", "4e", 0.1461, 0.2435, 0.5806], ["O", "4e", 0.1541, 0.5076, 0.8455], ["O", "4e", 0.1622, 0.7396, 0.7878], ["O", "4e", 0.3001, 0.5939, 0.0671], ["O", "4e", 0.3653, 0.2293, 0.888], ["O", "4e", 0.3839, 0.5558, 0.3781], ["O", "4e", 0.4829, 0.0946, 0.7129], ["H", "4e", 0.0369, 0.2443, 0.6269], ["H", "4e", 0.2511, 0.5628, 0.9888], ["H", "4e", 0.2716, 0.1956, 0.6252], ["H", "4e", 0.3064, 0.6306, 0.3473], ["H", "4e", 0.3673, 0.5247, 0.1143], ["H", "4e", 0.4006, 0.188, 0.8236], ["H", "4e", 0.4005, 0.5098, 0.312], ["H", "4e", 0.484, 0.2096, 0.4106]], "relaxed_in": "r²SCAN", "starting_structure": "a calculated one from the Materials Project"}, "ground_state": {"method": "r²SCAN", "program": "dft", "energy_above_hull_meV_per_atom": 0, "magnetic_order": "none"}, "notes_on_the_results": {"notes": ["Without the coupling, neither edge is a threefold level that lies clear of the other bands, so no split-off energy is given."]}, "run_times": {"this_property": ["r²SCAN+SOC single point with band energies (76 atoms, 12 k-points, with a search for the band edges over many further k-points): 1.8 min on 16 vCPUs (Intel Xeon)."]}}